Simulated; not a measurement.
{"formula": "Na3Al(BO3)2", "space_group": "P-3m1", "property": "orbital make-up of the electronic states", "method": {"name": "r²SCAN, with Löwdin's projections of the states", "program": "our DFT code", "known_error": "In our tests on 61 crystals, our DFT code and VASP agreed within 0.05 eV on a centre and 1 point on a share nine times in ten, but another choice of orbitals often changes a share by 10 to 60% of itself, and typically moves a centre by 0.1 eV, or by 0.3 for an early metal's d and 0.7 for a metal's p."}, "notes": ["Our DFT code projects the states on free atoms' orbitals, made orthogonal by Löwdin's method, and our own script averages over energy, so counts and shares are approximate.", "A shell's centre is the mean energy of the middle 80% of its filled states, over all its element's atoms, and its marks are the means around their 10% and 90% points. Its count includes its share of the bonds, so a formally empty shell has one too.", "What a shell has below the lowest energy that is counted, as in the 2s bands of N, O and F, is left out, so its count can be short.", "Energies are from the valence-band top, and states are counted down to −12 eV. A shell may have gaps between its marks, so its centre is a mean and needn't be a level. Weight in a distant band can pull a mark far out, and the centre too.", "The shares of the highest filled and the lowest empty state are means over any states that are degenerate with them. Those within 0.3 eV can differ, since a flatter band nearby can outweigh that state.", "The remaining notes are on the crystal's structure and ground state.", "The gap in r²SCAN is typically 20 to 30% too narrow, by our tests."], "caution": "Some of these results are doubtful; see the notes after them.", "values": {"filled_shells": {"Al 3p": {"electrons_per_atom": 0.8, "centre_eV": -5.63, "lower_mark_eV": -7.4, "upper_mark_eV": -2.8}, "B 2p": {"electrons_per_atom": 1.1, "centre_eV": -5.17, "lower_mark_eV": -6.5, "upper_mark_eV": -3.6}, "O 2p": {"electrons_per_atom": 5.1, "centre_eV": -3.36, "lower_mark_eV": -6.7, "upper_mark_eV": -1.0}}, "shares_within_0.3_eV_of_the_valence_band_top_percent": {"O 2p": 99, "the rest": 1}, "shares_within_0.3_eV_of_the_conduction_band_bottom_percent": {"O 2p": 4, "B 2p": 2, "the rest": 94}, "shares_of_the_highest_filled_state_percent": {"O 2p": 100}, "shares_of_the_lowest_empty_state_percent": {"B 2p": 2, "O 2p": 2, "the rest": 96}}, "structure": {"cell": {"a": 5.003, "c": 5.838}, "sites": [["Na", "1a", 0, 0, 0], ["Na", "2d", "1/3", "2/3", 0.2597], ["Al", "1b", 0, 0, 0.5], ["B", "2d", "1/3", "2/3", 0.6992], ["O", "6i", 0.175, 0.825, 0.7005]], "relaxed_in": "r²SCAN", "starting_structure": "a calculated one from the Alexandria database"}, "ground_state": {"method": "r²SCAN", "program": "our DFT code", "energy_above_hull_meV_per_atom": 52, "magnetic_order": "none"}, "notes_on_the_results": {"notes": ["The rest of the states lies in shells that aren't named, such as most elements' outer s, or in no orbital, as between the atoms. At the conduction-band bottom it is so large that the named shells are a poor description. Most metals' empty p shells aren't projected on, so their neighbours' counts and shares take in part of that weight."]}, "run_times": {"this_property": ["Our DFT code, r²SCAN single point with density of states (12 atoms, 180 k-points, 1,690-point k-mesh for the density of states): 9 s on 16 vCPUs (Intel Xeon)."]}}